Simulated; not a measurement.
{"formula": "CsYbBr3", "space_group": "Pm-3m", "property": "Seebeck coefficient against doping and temperature", "of": {"carriers": "holes"}, "method": {"name": "Boltzmann equation at a constant relaxation time, on HSE06's bands with spin–orbit coupling, as our own script fitted them to its levels and r²SCAN's", "program": "The DFT code and BoltzTraP2 26.3.1", "known_error": "In our tests on 16 doped crystals with gaps under 1 eV in r²SCAN, it missed 66 measured coefficients by 20 μV/K in the median, and nine in ten by under 70."}, "notes": ["BoltzTraP2 interpolated the bands from 35 k-points that symmetry leaves distinct, and misses further points near the edges by about 1 meV.", "Each mass is that of one parabolic band with as many holes and the same conductivity or Seebeck coefficient.", "While one sign of carrier conducts, the coefficient depends on how the relaxation time changes with energy, and not on its length. The second set of values has scattering in proportion to the density of states, which in doped crystals missed measurements by more, nearly always falling short, and sometimes had the wrong sign.", "Doping only moves the Fermi level in the static crystal's bands, which is crude at 10²¹ per cm³. Phonon drag and polarons are left out, and whether the crystal can be so doped or so heated isn't calculated.", "The remaining notes are on the crystal's structure and ground state.", "r²SCAN binds trivalent Yb too weakly, by about 0.6 eV for each Yb atom beyond its usual error, and divalent YbCl₂ by 0.4, in our tests against measurement.", "r²SCAN puts ytterbium's filled 4f states too high, so the real gap may be much wider than r²SCAN's.", "With spin–orbit coupling a gap in r²SCAN+rVV10 is usually too narrow, so it needn't be nearer the real one than the gap without."], "caution": "Some of these results are doubtful; see the notes after them.", "values": {"net_doping_per_cm3": [1e+18, 1e+19, 1e+20, 1e+21], "seebeck_coefficient_microvolt_per_K": {"300 K": [831, 633, 435, 239], "600 K": [882, 684, 485, 286], "900 K": [898, 699, 501, 301]}, "seebeck_coefficient_with_scattering_by_density_of_states_microvolt_per_K": {"300 K": [751, 552, 355, 165], "600 K": [839, 640, 442, 243], "900 K": [869, 670, 472, 272]}, "conductivity_over_relaxation_time_1e18_per_ohm_m_s": {"300 K": [0.0012, 0.012, 0.12, 1.1], "600 K": [0.00053, 0.0053, 0.052, 0.5], "900 K": [0.00032, 0.0032, 0.032, 0.31]}, "fermi_level_below_the_valence_band_top_eV": {"300 K": [-0.2, -0.14, -0.08, -0.01], "600 K": [-0.46, -0.34, -0.22, -0.1], "900 K": [-0.73, -0.55, -0.38, -0.2]}, "conductivity_mass_in_electron_masses": {"300 K": [23, 23, 23, 25], "600 K": [54, 54, 54, 56], "900 K": [88, 88, 88, 91]}, "seebeck_mass_in_electron_masses": {"300 K": [14, 14, 14, 13], "600 K": [10, 10, 10, 9.8], "900 K": [7.6, 7.6, 7.6, 7.4]}, "highest_power_factor_over_relaxation_time_1e10_W_per_m_K2_s": {"300 K": 6.5, "600 K": 4.1, "900 K": 2.8}, "doping_at_that_power_factor_per_cm3": {"300 K": 1e+21, "600 K": 1e+21, "900 K": 1e+21}, "seebeck_coefficient_at_that_power_factor_microvolt_per_K": {"300 K": 239, "600 K": 286, "900 K": 301}, "gap_of_these_bands_eV": 2.36}, "structure": {"cell": {"a": 5.651}, "sites": [["Cs", "1a", 0, 0, 0], ["Yb", "1b", 0.5, 0.5, 0.5], ["Br", "3c", 0, 0.5, 0.5]], "relaxed_in": "r²SCAN+rVV10", "starting_structure": "a calculated one from the Materials Project"}, "ground_state": {"method": "r²SCAN+rVV10", "program": "dft", "energy_above_hull_meV_per_atom": 0, "magnetic_order": "none"}, "notes_on_the_results": {"notes": ["The holes are so heavy that they may hop rather than move in bands, which the calculation assumes.", "The bands are r²SCAN's, corrected by a fit to HSE06's own levels at 44 k-points. Near the edges the fit misses a point that is left out of it by about 14 meV, on average.", "The bands have a gap of 2.36 eV, against a gap of 0.44 eV in r²SCAN with spin–orbit coupling. HSE06 places f bands only roughly, so these results would be unreliable if the narrow f bands of Yb lay near a band edge, which this calculation doesn't tell.", "Within 0.3 eV of their top, the valence bands have maxima at Γ (one valley), at Γ (one valley, shared by 2 bands, 0.04 eV lower) and at Γ (one valley, 0.10 eV lower).", "The holes are so heavy that their band is probably the f band of Yb, so these values are unreliable.", "The highest power factor is sought among the dopings of 10¹⁷ to 10²¹ per cm³ that give the coefficient the carriers' own sign, and leave the Fermi level within 0.5 eV of the gap. At 300, 600 and 900 K it is still rising at one of those limits."]}, "run_times": {"this_property": ["r²SCAN single point, 2 runs (5 atoms): 4 s (54 k-points) and 5 s (256 k-points) on 4 vCPUs (AMD EPYC).", "r²SCAN single point with band energies, 2 runs (5 atoms, 128 k-points): 4 s (bands at 2 k-points) and 9 s (bands at 48 k-points) on 4 vCPUs (AMD EPYC).", "r²SCAN+SOC single point with band energies, 5 runs (5 atoms, 5×5×5 k-mesh): from 12 s (bands at 4 k-points) to 18 s (bands at 31 k-points) on 4 vCPUs (AMD EPYC), summing to 74 s.", "Gaussian-process model of a hybrid's correction to the bands, 3 runs: 1 to 2 s each on 4 vCPUs (AMD EPYC), summing to 4 s.", "HSE06+SOC single point with band energies, 2 runs (5 atoms, 54 k-points, light settings): 5.7 min (bands at 16 k-points) and 6.2 min (bands at 20 k-points) on 16 vCPUs (AMD EPYC).", "BoltzTraP2, band interpolation and Boltzmann transport (5 atoms, 9 bands, 35 irreducible k-points): 6 s on 4 vCPUs (AMD EPYC).", "BoltzTraP2, band interpolation and search for valleys (5 atoms, 9 bands, 35 irreducible k-points): 3 s on 4 vCPUs (AMD EPYC).", "Together these used 3.3 vCPU-hours."]}}